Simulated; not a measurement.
{"material": "amorphous Si₅₈Ba₂₆Zr₁₆ oxide", "nominal_atomic_percent": {"Ba": 9.49, "O": 63.5, "Si": 21.17, "Zr": 5.84}, "how_its_cells_were_made": "The learned potential PET-MAD-S 1.6 cooled 6 melts of about 99 atoms (starting temperature 3800 to 4400 K) at 83 to 96 K/ps, with its pressure corrected to DFT's, to 45% of their starting temperature, and then to 300 K in a few ps. VASP, in r²SCAN+rVV10 without spin, then relaxed each glass's atoms and volume at 0 K. Springs kept the hot anions from pairing. So fast a quench leaves more disorder than a real glass has, and the composition may really crystallise or unmix.", "cell": "Number 5 of 6. One cell's values scatter about the glass's.", "atoms_in_the_cell": {"Ba": 9, "O": 63, "Si": 21, "Zr": 6}, "structure": {"method": "A learned potential's quench, last relaxed in r²SCAN+rVV10 by our DFT code.", "cubic_cell_side_angstrom": 11.391, "positions_angstrom": {"Ba": [[3.98, 1.0, 2.74], [9.55, 10.2, 5.57], [5.0, 5.25, 1.71], [8.72, 2.93, 7.9], [6.6, 4.9, 5.25], [1.68, 8.18, 2.64], [5.18, 9.03, 4.88], [4.94, 1.64, 9.18], [4.27, 5.47, 8.68]], "O": [[1.23, 6.38, 0.75], [9.41, 9.44, 0.82], [10.16, 11.22, 10.47], [7.38, 1.87, 4.82], [5.83, 9.76, 2.47], [0.2, 2.8, 8.19], [2.82, 7.61, 10.3], [7.85, 7.88, 9.53], [9.07, 5.62, 6.85], [1.96, 3.82, 1.21], [6.8, 6.4, 3.2], [0.1, 5.8, 5.55], [6.95, 10.73, 5.42], [0.69, 9.26, 5.32], [4.98, 6.77, 6.38], [8.67, 2.58, 2.67], [8.46, 5.23, 9.15], [1.6, 2.09, 10.5], [1.16, 5.29, 3.13], [0.76, 3.08, 5.59], [3.44, 10.08, 9.22], [2.57, 5.48, 6.57], [6.02, 3.26, 3.06], [6.88, 1.21, 7.36], [6.28, 5.98, 10.5], [9.25, 11.35, 3.05], [3.72, 3.86, 10.6], [3.24, 2.91, 4.67], [10.22, 6.37, 10.78], [6.4, 8.06, 0.59], [7.07, 10.68, 0.3], [4.2, 7.7, 2.17], [9.69, 3.82, 5.17], [5.33, 1.41, 0.29], [1.55, 8.59, 8.21], [1.02, 4.36, 10.21], [6.62, 3.51, 9.69], [3.03, 1.93, 7.16], [2.59, 7.65, 5.34], [0.16, 6.52, 8.51], [1.33, 0.38, 5.29], [10.32, 1.41, 6.2], [6.85, 0.85, 2.3], [10.26, 2.49, 10.28], [8.33, 8.56, 3.41], [2.91, 10.2, 3.9], [0.53, 9.16, 0.1], [5.23, 8.19, 9.62], [10.4, 8.67, 9.66], [8.13, 1.54, 11.35], [3.78, 5.52, 4.33], [8.25, 4.69, 0.28], [4.99, 3.54, 6.73], [10.17, 8.03, 6.89], [10.95, 1.96, 3.64], [1.23, 11.23, 8.25], [4.96, 1.13, 5.46], [2.95, 10.13, 6.58], [9.12, 6.65, 1.77], [10.5, 1.31, 1.18], [10.72, 4.59, 1.29], [4.19, 9.51, 0.28], [9.16, 6.24, 4.32]], "Si": [[0.35, 2.91, 9.75], [9.58, 5.58, 0.65], [9.82, 1.43, 2.63], [7.41, 4.76, 10.26], [10.42, 9.65, 10.97], [0.87, 5.03, 1.56], [6.76, 0.83, 0.59], [9.72, 1.23, 11.17], [7.19, 2.21, 3.22], [3.86, 8.84, 10.23], [4.07, 2.45, 6.0], [6.56, 7.62, 10.4], [2.25, 3.54, 11.01], [6.57, 0.82, 5.85], [9.91, 5.44, 5.5], [5.13, 8.75, 1.42], [8.3, 6.95, 3.13], [3.59, 6.44, 5.67], [1.97, 10.29, 5.21], [2.27, 10.02, 8.08], [10.69, 2.54, 5.12]], "Zr": [[0.68, 7.52, 6.67], [1.93, 4.54, 4.82], [0.72, 7.41, 10.32], [1.1, 1.39, 7.0], [9.49, 6.94, 8.63], [7.97, 10.05, 2.04]]}}, "density": {"method": "The volume that VASP's r²SCAN+rVV10 gave after the learned potential's quench.", "known_error": "It was 4% from the measured density (root mean square) in 45 oxide glasses and dense films.", "g_per_cm3": 3.8}, "thermal_conductivity": {"method": "Calculated by the harmonic theory of Allen and Feldman, in r²SCAN+rVV10 without spin, by our plane-wave PAW DFT code. That relaxed the cell's atoms again at its volume, to 0.003 eV/Å, and found its force constants by perturbation theory, at 500 eV and Γ. They were interpolated to 4×4×4 wavevectors, with the long-ranged forces of the Born charges. A mode's diffusivity sums its couplings to the others by the heat flux, and we gave that sum's delta function a Gaussian's standard deviation of 1.3 meV, which is four spacings of the lower half of the modes. The modes have Bose–Einstein statistics, and the structure is frozen at every temperature. Anharmonicity, the long free paths of sound waves, any electrons' heat and a film's interfaces are left out.", "known_error": "It usually reads low, and it failed its check on films. For about 55 bulk oxide glasses at room temperature, it gave a median 0.8 of the measured value, and 0.65 to 1.1 for eight in ten. About a quarter of those were measured as diffusivities, which we multiplied by our own heat capacities. For 19 oxide and nitride films the median was 0.8 too, but that range was 0.5 to 1.6, and it predicted the changes between one laboratory's films no better than assuming none. In–Zn and In–Ga–Zn oxides read 0.45 to 0.75, and no oxide of Hf or Zr could be checked. Other temperatures are nearly unchecked, and the cold values can be much lower still, as Si₃N₄'s was at 100 K.", "at_300_k_w_per_m_k": 0.556, "along_x_y_and_z_at_300_k_w_per_m_k": [0.547, 0.529, 0.593], "by_temperature_w_per_m_k": {"100 K": 0.324, "150 K": 0.416, "200 K": 0.478, "250 K": 0.522, "300 K": 0.556, "400 K": 0.604, "500 K": 0.634, "600 K": 0.654}}, "dielectric_response": {"method": "Perturbation theory in r²SCAN+rVV10 by our DFT code, on a shifted 2×2×2 mesh, with the ions' part from the harmonic modes at Γ. One soft mode can dominate that part in a cell.", "known_error": "These weren't themselves checked against measurements. In 356 oxide cells both constants were a median 2% above those of a method in VASP, whose static constant erred by about 25% against measured oxides. That one was 1.6 to 1.8 times too high for five of nine films with much La or Zr, and only 0.4 to 0.6 of the four highest measured constants, those of Nb₂O₅, SrTa₂O₆, LaLuO₃ and a bismuth borate.", "electronic_dielectric_constant": 2.84, "static_dielectric_constant": 9.55, "mean_born_charges_e": {"Ba": 2.67, "O": -1.86, "Si": 3.15, "Zr": 4.55}}, "run_times": ["r²SCAN+rVV10 relaxation, perturbation theory with a field and Allen–Feldman sums in our DFT code (99 atoms): 515 s on 16 vCPUs (AMD EPYC)."]}